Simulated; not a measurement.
{"property": "capture of carriers at a defect's level", "host": "3C-SiC", "formula": "SiC", "space_group": "F-43m", "defect": "Fe on a site of Si", "symbol": "Fe_Si", "level": "(+2/+1)", "series": ["Capture at the levels of Fe_Si in 3C-SiC", "Capture at the (+2/+1) level of Fe_Si in 3C-SiC, alone and with a neighbouring defect", "Capture at the (+2/+1) level of defects on a site of Si in 3C-SiC", "Capture at the (+2/+1) level of Fe on a group-IV site, in several hosts"], "method": "Every value is calculated by DFT, and not measured, in our plane-wave PAW DFT code. Each is under its method's name: the screened hybrid HSE06; DD-r²SCAN, which is r²SCAN with a share of 1/ε∞ = 0.153 of unscreened exact exchange; the middle-range hybrid HISS; or plain r²SCAN, whose gap is too narrow. The cell has 216 sites, on r²SCAN's lattice, with a shifted 2×2×2 k-mesh and smooth cutoffs centred on 390 eV (HSE06 and HISS) and 510 eV (DD-r²SCAN and r²SCAN). Each charge's start came from a search of many sites, shapes and spins in r²SCAN and HSE06. HSE06 relaxed those starts. To find two states that a downhill path joins, one charge's structure is then given the other charge and relaxed. Each method relaxed both states at those spins, and followed each along the line through the minima, with closed shells kept unpolarised. Lower electronic states were searched for at both minima's structures, and not at the other points. The points take a looser SCF tolerance than the default, which moved a test's energy by under 0.2 meV. Where the carrier leaves its orbital on the defect, the difference of the two curves is extended as a straight line. Levels have Kumagai and Oba's correction (Phys. Rev. B 89, 195205), and count from that method's own band edges. The ions beyond the cell are added, as a second vibration that a point charge displaces, to the relaxation energies, Huang–Rhys factors, light, barriers and cross-sections. Cross-sections follow Alkauskas, Yan and Van de Walle (Phys. Rev. B 90, 075202), on each method's anharmonic curves. All take HSE06's electron–phonon coupling with the bands within 26 meV of the edge, uncorrected for the cell's charge, and a point charge's Sommerfeld factor at HSE06's harmonic mean mass. That analysis is by our own code. There is no spin–orbit coupling, dispersion term, vibrational entropy or narrowing of the gap by vibrations.", "lab_check": {"result": "This kind missed most of the marks that were set before it was compared with measurements. Only its levels passed. The figures are HSE06's, mostly for Si, Ge and GaN, and no gate oxide or silicon nitride was checked.", "levels": "Passed in HSE06 and DD-r²SCAN, and missed in the other two. 55 of 57 were found, and missed by 0.13 eV on average (10% of the gap), and by up to 0.67. DD-r²SCAN's missed by 0.13, HISS's by 0.18 and r²SCAN's by 0.28. Differences within a host missed by 0.14 eV, which is 90% of their mean size, though those over 0.2 eV had the right sign in 93% of pairs. The only three in oxides (Ga₂O₃ and ZnO) were all about 0.4 eV too shallow (34 to 71% of their depth). HSE06's gaps of GaN and AlN are 8% too narrow, and the other hybrids' 5 to 16% too wide. Oxides' gaps may be further off.", "relaxation_energies": "Missed. 20 were too large by 0.17 eV on average (53% of the measured mean), as an offset and not a factor, and the other hybrids' were larger still. In GaN about 0.07 eV of that comes from how the measured ones are defined. Changes within a host were good to 28%, and those over 0.1 eV had the right sign in 96% of pairs. Ten phonon energies were 37% too low, largely as they leave out the ions beyond the cell.", "light": "Missed. All 16 energies were too low, by 0.45 eV on average (17%; DD-r²SCAN's missed by 12% and HISS's by 11%) and by up to 1.3 in ZnO, though changes over 0.2 eV within a host all had the right sign. Ten widths in GaN were within 11% on average, but their order was unreliable.", "cross_sections": "Missed badly. 30 of 44 got a value. The 16 that release under three times their relaxation energy were off by a median factor of 10, and by up to 10⁵. The other 14 were off by a median factor of about 6,000, and by up to 10¹⁰ or more, nearly all too low, as were all 7 at attractive centres.", "barriers": "Missed. The cross-sections' own had a value for only 11, which missed by 0.02 eV on average, or as much as their size. Of the 16 classical barriers on the curves, 8 were under 0.1 eV, and the rest were 0.12 to 2.3 eV. So a high barrier or a small cross-section here doesn't show that the real capture is slow."}, "known_error": "A random sample, of 69 levels of 25 defects, was repeated in HSE06 in a cell about twice as large, at one k-point. In gaps over 2 eV the levels moved by 0.3% of the gap on average, the relaxation energies by 1.5% of their mean and the barriers by 5% of theirs. In narrower gaps those were 1.3%, 7% and 27%, the last mostly in a few cases. Cross-sections typically moved under twofold, but at worst by over 10⁵ (in Ge). By the later, fuller set of those repeats, about one in nine distances between the minima, and one in seven Huang–Rhys factors, moved by 10% or more. Searching 26 crossings in all coordinates changed their barriers by about 20% of their mean, and lowered 5 by over 0.1 eV. In a small cell, VASP's HSE06 repeated 172 sums of the two relaxation energies to 0.3% of their mean in the wider gaps, and to 0.5% in the narrower. In one more it ended in another electronic state, and was 55% higher. A barrier that rests on an extended curve is rough. Searching 47 defects again, with three times the random moves, found a state that was over 0.1 eV lower at 5 of their 154 stable charges (3%), all in oxides.", "definitions": "Q is the mass-weighted distance along the straight line from the higher charge's minimum (x = 0) to the lower's (x = 1). A charge's relaxation energy is its energy at the other's structure above its own minimum. Its phonon energy is from the cell's curvature along Q about that minimum, and its Huang–Rhys factor counts the phonons in its relaxation. A barrier on the curves is the least classical energy at which the two states meet, with the carrier at its band's edge. Tunnelling or a crossing off the line can make a real activation energy far lower, and a repulsive centre's field adds to it. Marcus's is (released − λ)²/4λ, for the mean relaxation energy λ, where the two are within twofold. A capture is inverted if it releases more than the final charge's relaxation energy. Light's energies are vertical ones, between the level and that band's edge. They're given where they lie in the gap and both charges keep the carrier on the defect, and don't show that it glows. A width is at half height, for a Gaussian. It takes one vibration along the line for all those in the cell, and so is narrower than they would give wherever soft and stiff ones both take part. A cross-section is for direct capture by many phonons alone, into one final structure, and is the coefficient over √(3kT/m), with the density-of-states mass. It leaves out capture through excited or hydrogen-like states, other vibrations, Auger capture and light, so a real one can be far larger. The carrier is taken to be in its band, though many oxides trap holes by themselves. A host's atom between the sites, with an empty site beside it, has sometimes just swung aside by about 1 Å, with its bonds whole. A small v is a vacancy.", "notes_with_values_in_HSE06_unless_they_name_another_method": ["Some of these results are doubtful; see the notes after them."], "band_gap_eV": {"HSE06": 2.23, "DD-r²SCAN": 2.6, "HISS": 2.75, "r²SCAN": 1.72}, "level_above_valence_band_eV": {"HSE06": 0.14, "DD-r²SCAN": 0.38, "HISS": 0.17, "r²SCAN": -0.02}, "distance_between_the_minima_u½Å": {"HSE06": 0.46, "DD-r²SCAN": 0.47, "HISS": 0.45, "r²SCAN": 0.41}, "longest_move_of_an_atom_Å": {"HSE06": 0.03, "DD-r²SCAN": 0.03, "HISS": 0.03, "r²SCAN": 0.02}, "part_of_each_relaxation_energy_from_ions_beyond_the_cell_eV": 0.08, "states": [{"charge": 2, "net_spin_μB": 2, "structure_in_HSE06": "One Fe lies on a 4-fold site of Si, with 4 C at 1.90 Å.", "relaxation_energy_eV": {"HSE06": 0.17, "DD-r²SCAN": 0.17, "HISS": 0.18, "r²SCAN": 0.16}, "phonon_energy_meV": {"HSE06": 60, "DD-r²SCAN": 60, "HISS": 66, "r²SCAN": 62}, "Huang_Rhys_factor": {"HSE06": 2.2, "DD-r²SCAN": 2.2, "HISS": 2.2, "r²SCAN": 1.9}}, {"charge": 1, "net_spin_μB": 1, "structure_in_HSE06": "One Fe lies on a 4-fold site of Si, with 4 C at 1.89 Å.", "relaxation_energy_eV": {"HSE06": 0.18, "DD-r²SCAN": 0.18, "HISS": 0.19, "r²SCAN": 0.16}, "phonon_energy_meV": {"HSE06": 62, "DD-r²SCAN": 62, "HISS": 69, "r²SCAN": 65}, "Huang_Rhys_factor": {"HSE06": 2.2, "DD-r²SCAN": 2.3, "HISS": 2.3, "r²SCAN": 1.9}}], "electron_capture": {"reaction": "Fe_Si(+2) + e⁻ → Fe_Si(+1)", "centre": "attractive", "energy_released_eV": {"HSE06": 2.09, "DD-r²SCAN": 2.22, "HISS": 2.58, "r²SCAN": 1.74}, "barrier_rests_on_an_extended_curve_in": "HSE06", "barrier_on_the_curves_eV": {"HSE06": "over 2.5", "DD-r²SCAN": "over 2.5", "HISS": "over 2.5", "r²SCAN": "over 2.5"}, "Marcus's_barrier_eV": {"HSE06": "over 2.5", "DD-r²SCAN": "over 2.5", "HISS": "over 2.5", "r²SCAN": "over 2.5"}, "emitted_light_eV": {"HSE06": 1.91, "DD-r²SCAN": 2.04, "HISS": 2.39, "r²SCAN": 1.58}, "its_width_at_0_K_eV": {"HSE06": 0.3, "DD-r²SCAN": 0.3, "HISS": 0.31, "r²SCAN": 0.29}, "absorbed_light_that_frees_the_carrier_eV": {"DD-r²SCAN": 2.4}, "no_cross_section": "No usable electron–phonon coupling was obtained."}, "hole_capture": {"reaction": "Fe_Si(+1) + h⁺ → Fe_Si(+2)", "centre": "repulsive", "energy_released_eV": {"HSE06": 0.14, "DD-r²SCAN": 0.38, "HISS": 0.17, "r²SCAN": -0.02}, "barrier_on_the_curves_eV": {"HSE06": 0.0, "DD-r²SCAN": 0.06, "HISS": 0.0, "r²SCAN": 0.05}, "Marcus's_barrier_eV": {"HSE06": 0.0, "DD-r²SCAN": 0.06, "HISS": 0.0, "r²SCAN": 0.05}, "emitted_light_eV": {"DD-r²SCAN": 0.2}, "absorbed_light_that_frees_the_carrier_eV": {"HSE06": 0.32, "DD-r²SCAN": 0.56, "HISS": 0.37, "r²SCAN": 0.14}, "no_cross_section": "No usable electron–phonon coupling was obtained."}, "agreement_between_methods": {"the_level_lies": {"in the gap's lower half": "HSE06, DD-r²SCAN and HISS", "outside the gap": "r²SCAN"}, "the_lower_barrier_on_the_curves_is": {"the hole's": "HSE06, DD-r²SCAN, HISS and r²SCAN"}, "the_electron's_capture_is": {"inverted": "HSE06, DD-r²SCAN, HISS and r²SCAN"}, "the_hole's_capture_is": {"not inverted": "HSE06, HISS and r²SCAN", "inverted": "DD-r²SCAN"}, "range_of_λ_among_the_hybrids_as_percent_of_its_mean": 7}, "atoms_in_HSE06": {"orbital_that_takes_the_carrier": "By Löwdin's projections at x = 0.5 and one k-point, which can make like atoms differ, it has 84% on Fe1 (mostly d), and 0% on the half of the atoms that is furthest from the defect.", "bonds_and_near_distances_that_change_most_Å_from_+2_to_+1": ["Si6–C2 1.928 → 1.908", "Si2–C2 1.928 → 1.908", "Si8–C4 1.928 → 1.908", "Si5–C3 1.928 → 1.908", "Si9–C4 1.928 → 1.908", "C1–Si3 1.928 → 1.908"], "columns": "atom | place at x = 0, in Å from the defect's middle | move to x = 1, in Å | moments at x = 0 and 1, in μB | Bader charges likewise", "nearest_atoms": ["Fe1 | 0.00 0.00 0.00 | 0.00 0.00 0.00 | 2.62 1.58 | 1.10 1.03", "C1 | 1.10 -1.10 -1.10 | -0.01 0.00 0.01 | -0.10 -0.10 | -2.17 -2.26", "C2 | 1.10 1.10 1.10 | -0.01 0.00 -0.01 | -0.10 -0.10 | -2.17 -2.26", "C3 | -1.10 -1.10 1.10 | 0.01 0.00 -0.01 | -0.10 -0.10 | -2.17 -2.26", "C4 | -1.10 1.10 -1.10 | 0.01 0.00 0.01 | -0.10 -0.10 | -2.17 -2.26", "Si1 | 2.20 -0.04 2.20 | -0.02 0.01 -0.02 | 0.00 0.00 | 2.84 2.84", "Si2 | 2.20 2.20 -0.04 | -0.01 -0.01 0.01 | 0.00 -0.01 | 2.84 2.85", "Si3 | 2.20 -2.20 0.04 | -0.01 0.01 -0.01 | 0.00 -0.01 | 2.84 2.85", "Si4 | 2.20 0.04 -2.20 | -0.02 -0.01 0.02 | 0.00 0.00 | 2.84 2.84", "Si5 | -2.20 -2.20 -0.04 | 0.01 0.01 0.01 | 0.00 -0.01 | 2.84 2.85", "Si6 | -0.04 2.20 2.20 | 0.01 -0.01 -0.01 | 0.00 -0.01 | 2.84 2.85", "Si7 | -2.20 -0.04 -2.20 | 0.02 0.01 0.02 | 0.00 0.00 | 2.84 2.84", "Si8 | -2.20 2.20 0.04 | 0.01 -0.01 -0.01 | 0.00 -0.01 | 2.84 2.85", "Si9 | 0.04 2.20 -2.20 | -0.01 -0.01 0.01 | 0.00 -0.01 | 2.84 2.85"]}, "curves_in_HSE06": {"columns": "x | Q in u½Å | the cell's energy in eV above its own minimum, of Fe_Si(+2) | of Fe_Si(+1). Brackets mark a point that the curve leaves out, as one charge's electrons are changing their state there or before it, and a dash one that wasn't obtained.", "points": ["-5.41 | -2.49 | 2.594 | –", "-3.94 | -1.82 | 1.395 | (2.216)", "-2.57 | -1.18 | 0.597 | 1.213", "-1.23 | -0.57 | 0.139 | 0.482", "0.00 | 0.00 | 0.000 | 0.098", "0.50 | 0.23 | 0.023 | 0.025", "1.00 | 0.46 | 0.092 | 0.000", "2.20 | 1.01 | 0.447 | 0.142", "3.45 | 1.59 | 1.102 | 0.604", "4.71 | 2.17 | (2.041) | 1.404", "6.03 | 2.78 | (3.239) | 2.603"]}, "host_crystal": {"primitive_cell_Å": ["2.1783 -2.1783 0.0000", "-2.1783 0.0000 -2.1783", "2.1783 2.1783 0.0000"], "supercell_matrix": [[-3, 0, 3], [-3, 0, -3], [-3, -6, -3]], "nearest_image_Å": 13.1, "means_over_directions_in_r²SCAN": {"optical_permittivity": 6.55, "static_permittivity": 9.86, "mean_longitudinal_optical_phonon_meV": 121}, "masses_of_one_band_and_valley_in_HSE06": {"electron": {"density_of_states": 0.32, "harmonic_mean": 0.28}, "hole": {"density_of_states": 1.7, "harmonic_mean": 0.46}}}, "notes_on_the_results": {"notes_with_values_in_HSE06_unless_they_name_another_method": ["In the search for starts Fe_Si(+1) had another spin within 0.1 eV, so its spin is undecided.", "In r²SCAN the level lies outside the gap, so one of the two charges would give up its carrier to a band."]}, "run_times": ["HSE06 relaxation and search for lower electronic states in our DFT code, 3 runs (216 atoms): 45 to 71 s each on one H100.", "HSE06 in our DFT code: both charges' relaxations, the points of both curves, and the searches for lower electronic states (216 atoms): 513 s on one H100.", "HSE06 relaxation of the perfect supercell, and band edges in the primitive cell, in our DFT code (216 atoms): 14 s on one H200.", "DD-r²SCAN in our DFT code: both charges' relaxations, the points of both curves, and the searches for lower electronic states (216 atoms): 821 s on one H100.", "DD-r²SCAN relaxation of the perfect supercell, and band edges in the primitive cell, in our DFT code (216 atoms): 21 s on one H100.", "HISS in our DFT code: both charges' relaxations, the points of both curves, and the searches for lower electronic states (216 atoms): 493 s on one H100.", "HISS relaxation of the perfect supercell, and band edges in the primitive cell, in our DFT code (216 atoms): 27 s on one H200.", "r²SCAN in our DFT code: both charges' relaxations, the points of both curves, and the searches for lower electronic states (216 atoms): 2,538 s on 32 vCPUs (Intel Xeon 6975P-C).", "r²SCAN relaxation of the perfect supercell, and band edges in the primitive cell, in our DFT code (216 atoms): 54 s on 32 vCPUs (AMD EPYC 9755)."]}